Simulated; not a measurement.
{"formula": "Hf2NbFe5B2", "space_group": "P4/mbm", "property": "plasma frequency and Fermi velocity", "method": {"name": "r²SCAN", "program": "The DFT code and BoltzTraP2 26.3.1", "known_error": "In our tests on 28 metals, its plasma frequencies missed the measured ones by 13% in the median and were mostly too high, most of all in the magnets Fe and FeSn, at 1.7 and 2.6 times the measured."}, "notes": ["BoltzTraP2 interpolated the bands from 240 irreducible k-points. The sums over the Fermi surface are at 300 K, without spin–orbit coupling. The plasma frequency is Drude's, unscreened. All electrons are taken to have one mean free path λ, which isn't calculated. Correlations that make electrons heavier are left out.", "These are the figures of the magnetic order that is given, and can change much with that order.", "The remaining notes are on the crystal's structure and ground state.", "r²SCAN puts the magnetic metals Cr, Fe and Co too low in energy beside many of their compounds, so one that has been made can seem unstable, most of all where that element is among its competing phases.", "r²SCAN can give a metal moments that are too large, or that the real one lacks, and can choose the wrong order."], "caution": "The crystal's structure or ground state is in some doubt; see the notes after the results.", "structure": {"cell": {"a": 8.856, "c": 3.004}, "sites": [["Hf", "4g", 0.178, 0.678, 0], ["Nb", "2a", 0, 0, 0], ["Fe", "2c", 0, 0.5, 0.5], ["Fe", "8j", 0.0645, 0.224, 0.5], ["B", "4g", 0.3826, 0.8826, 0]], "relaxed_in": "r²SCAN", "starting_structure": "a calculated one from the Alexandria database"}, "values": {"plasma_frequency_eV": 1.79, "rms_fermi_velocity_1e5_m_per_s": 2.8, "resistivity_times_mean_free_path_1e-16_ohm_m2": 46.8, "lowest_plasma_frequency_eV": 1.69, "highest_plasma_frequency_eV": 1.97, "resistivity_times_mean_free_path_along_best_axis_1e-16_ohm_m2": 43.1, "resistivity_times_mean_free_path_along_worst_axis_1e-16_ohm_m2": 48.8, "spin_polarisation_of_current_percent": 1}, "ground_state": {"method": "r²SCAN", "program": "dft", "energy_above_hull_meV_per_atom": 194, "magnetic_order": "ferromagnetic", "kind_of_order_is_decided_in_this_method": false}, "notes_on_the_results": {"notes": ["The plasma frequency is 1.69 eV in the ab plane and 1.97 along c, with a root mean square of 1.79.", "The resistivity times λ is 48.8 × 10⁻¹⁶ Ω m² in the ab plane and 43.1 along c, with a harmonic mean of 46.8.", "The mean plasma frequency is 1.27 eV for the majority spin and 1.26 eV for the minority spin, which add in squares. In these sums the two spins have 0.07 and 0.12 states per eV and atom, with root-mean-square velocities of 3.28 and 2.48 × 10⁵ m/s. With one relaxation time, the current's spin polarisation is 1%, in favour of the majority spin.", "The remaining notes are on the crystal's structure and ground state.", "The magnetic order is undecided, since the lowest states are too close to rank with confidence."]}, "run_times": {"this_property": ["r²SCAN single point with band energies, 5 runs (20 atoms, 352 k-points, spin-polarised): from 76 s (bands at 50 k-points) to 3.4 min (bands at 320 k-points) on 16 vCPUs (Intel Xeon), summing to 10 min.", "BoltzTraP2, band interpolation and Boltzmann transport, 3 runs (20 atoms): from 4 s (20 bands, 50 irreducible k-points) to 4 s (23 bands, 240 irreducible k-points) on 4 vCPUs (AMD EPYC), summing to 12 s.", "Together these used 2.8 vCPU-hours."]}}